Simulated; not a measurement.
{"formula": "VFeCu", "space_group": "Cmcm", "property": "orbital make-up of the electronic states", "method": {"name": "r²SCAN, with Löwdin's projections of the states", "program": "our DFT code", "known_error": "In our tests on 61 crystals, our DFT code and VASP agreed within 0.05 eV on a centre and 1 point on a share nine times in ten, but another choice of orbitals often changes a share by 10 to 60% of itself, and typically moves a centre by 0.1 eV, or by 0.3 for an early metal's d and 0.7 for a metal's p."}, "notes": ["Our DFT code projects the states on free atoms' orbitals, made orthogonal by Löwdin's method, and our own script averages over energy, so counts and shares are approximate.", "A shell's centre is the mean energy of the middle 80% of its filled states, over all its element's atoms, and its marks are the means around their 10% and 90% points. Its count includes its share of the bonds, so a formally empty shell has one too.", "Energies are from the Fermi level, and states are counted down to −12 eV, or −17 for V 3d. A shell may have gaps between its marks, so its centre is a mean and needn't be a level. Weight in a distant band can pull a mark far out, and the centre too.", "Densities of states are of both spins, and are converged to about 5%, except beside narrow peaks and in dips. Those at the Fermi level are averaged over about 0.1 eV, so beside a steep edge they take in its tail.", "The rest of the states lies in shells that aren't named, such as most elements' outer s, or in no orbital, as between the atoms. Most metals' empty p shells aren't projected on, so their neighbours' counts and shares take in part of that weight.", "The remaining notes are on the crystal's structure and ground state.", "r²SCAN puts the magnetic metals Cr, Fe and Co too low in energy beside many of their compounds, so one that has been made can seem unstable, most of all where that element is among its competing phases.", "r²SCAN can give a metal moments that are too large, or that the real one lacks, and can choose the wrong order.", "r²SCAN's large moments on V made several metals' volumes over 5% too large in our tests."], "values": {"filled_shells": {"V 3d": {"electrons_per_atom": 4.0, "centre_eV": -2.32, "lower_mark_eV": -4.5, "upper_mark_eV": -0.5}, "Fe 3d": {"electrons_per_atom": 6.7, "centre_eV": -3.02, "lower_mark_eV": -4.6, "upper_mark_eV": -1.1}, "Cu 3d": {"electrons_per_atom": 9.7, "centre_eV": -3.38, "lower_mark_eV": -4.6, "upper_mark_eV": -2.1}}, "states_at_the_fermi_level_per_eV_per_atom": 0.58, "mean_states_per_eV_per_atom_in_ranges_from_the_fermi_level": {"−1.5 to 0 eV": 0.69, "−0.3 to 0 eV": 0.66, "0 to 0.3 eV": 0.64, "0 to 1.5 eV": 1.1}, "shares_at_the_fermi_level_percent": {"V 3d": 40, "Fe 3d": 32, "Cu 3d": 7, "the rest": 21}, "states_at_the_fermi_level_per_eV_per_atom_of_its_element": {"V 3d": 0.7, "Fe 3d": 0.56, "Cu 3d": 0.12}}, "structure": {"cell": {"a": 3.041, "b": 12.246, "c": 3.975}, "sites": [["V", "4c", 0, 0.085, 0.25], ["Fe", "4c", 0, 0.4203, 0.25], ["Cu", "4c", 0, 0.756, 0.25]], "relaxed_in": "r²SCAN", "starting_structure": "a calculated one from the Alexandria database"}, "ground_state": {"method": "r²SCAN", "program": "our DFT code", "energy_above_hull_meV_per_atom": 128, "magnetic_order": "ferrimagnetic"}, "notes_on_the_results": {"notes": ["Within 1.5 eV of the Fermi level the density of states, per eV and atom and averaged over about 0.1 eV, is highest (1.54) at +0.85 eV. Within 1.5 eV of the Fermi level it is lowest (0.58) at the Fermi level.", "The remaining notes are on the crystal's structure and ground state.", "The crystal's relaxation began in space group C2/m with 6 atoms in the primitive cell, and ended within 0.03 Å of the higher symmetry of space group Cmcm."]}, "run_times": {"this_property": ["Our DFT code, r²SCAN single point with density of states (6 atoms, 1,296 k-points, 8,228-point k-mesh for the density of states, spin-polarised): 76 s on 16 vCPUs (AMD EPYC)."]}}